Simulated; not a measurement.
{"subject": "Segregation of Cl in place of Ni to the coincidence interface of NiAl(110) with Si-terminated 3C-SiC(111)", "series": ["Guests in place of Ni at the coincidence interface of NiAl(110) with Si-terminated 3C-SiC(111), in which the guest changes", "Cl in place of Ni at the interfaces of NiAl (CsCl type), in which the other material or the faces that meet changes"], "method": "Plane-wave PAW r²SCAN, at a cutoff of 480 eV, with no spin–orbit coupling, zero-point energy or entropy. The periodic cell has 232 sites and one guest for every 1.16 nm² of the interface, 8.1 Å from its images. Its size is fixed, and its second interface, whose atoms are held, is 12.2 Å away across the NiAl. The learned potential PET-MAD proposed forms at the interface from 82 starts. r²SCAN relaxed 7 of those forms, mostly the likeliest to be lowest. The perfect crystal, in a cell of 128 sites, was searched likewise. Throughout, the perfect crystal included, the guest replaces one Ni atom. It may prefer another sort of site, which isn't compared here. A guest beside a vacancy wasn't tried, and a large one may lie lower there. Nor was it tried on the sites of the SiC or inside that, where it may lie lower. Relaxations ran to 0.015 eV/Å, looser than the program's default, on 3 k-points with a Gaussian smearing of 0.25 eV. Each energy is a single point on 22 k-points, at a smearing of 0.15 eV, with a search for lower electronic states, extrapolated to no smearing. In those the program solves a few k-points and interpolates to the rest, which isn't its default, and the search's trials take a coarser mesh. The other cells' meshes are about as dense. The other methods are such single points on r²SCAN's lowest structures, scaled to their own volume of NiAl: PBEsol (390 eV, lengths × 0.9993) and RPBE (390 eV, lengths × 1.0186). Neighbours are an element's atoms up to 1.25 times as far as its nearest. A segregation energy is a form's energy less that of the guest's lowest form in the perfect crystal, so a negative one means that the interface binds it. Whether the guest would dissolve or precipitate isn't tested.", "known_errors": "In our tests on 6 cases at interfaces, twice the area moved the lowest segregation energy by 0.04 eV on average (8% of the mean size, and at most 0.11 eV), and the change in the work of separation by 0.07 eV on average (8% of the mean size, and at most 0.18 eV). Harder searches on other potentials found a form over 0.05 eV lower, in the bulk or at the interface, in none of 20 random cases, and on the faces in 4 of 20. None of those tests had a compound wire or SiO2. ", "lab_check": "Too few measurements could be compared to pass or fail our segregation energies at interfaces. Against the only one, a loosely measured enthalpy at Al's interface with Al₂O₃, r²SCAN bound the guest too weakly, by 57% of the measured size.", "clean_interface": {"method": "r²SCAN", "surface_cells_of_wire_and_partner": [10, 14], "angle_between_their_shortest_lattice_vectors_deg": 10.9, "wire_strain_percent": 0, "partner_principal_strains_percent": [1.4, -0.6], "wire_thickness_A": 12.2, "partner_thickness_A": 10.4, "wire_atoms_in_a_full_layer": 20, "wire_atoms_added_at_the_interface": 0, "wires_outer_layers": [{"atoms": 20, "spacing_from_the_partners_first_layer_A": 2.3}], "pairs_across_the_interface": {"Al-C": {"shortest_A": 3.08}, "Al-Si": {"shortest_A": 2.46, "within_2.78_A": {"pairs_per_nm2": 5.2, "mean_A": 2.58}}, "Ni-C": {"shortest_A": 2.21, "within_2.4_A": {"pairs_per_nm2": 0.9, "mean_A": 2.21}}, "Ni-Si": {"shortest_A": 2.33, "within_2.82_A": {"pairs_per_nm2": 11.2, "mean_A": 2.45}}}, "work_of_separation_J_m2": 3.04, "work_of_adhesion_against_a_perfect_face_J_m2": 3.04, "work_of_parting_one_layer_within_the_wire_J_m2": 3.46, "found_by": "learned potentials' searches over translations and the number of the wire's formula units, with the lowest forms relaxed in r²SCAN. The orientation and termination were chosen, and the interface was kept sharp."}, "in_the_perfect_crystal": [{"form": "in place of Ni", "r²SCAN": {"site_without_the_guest": {"neighbours": "8 Al at a mean 2.48 Å and 6 Ni at a mean 2.86 Å", "Voronoi_volume_A3": 11.7}, "guest_to_neighbours_A": {"Al": [2.58, 2.58, 2.59, 2.59, 2.59, 2.59, 2.6, 2.6], "Ni": [2.97, 2.97, 2.98, 2.98, 2.99, 2.99]}, "guest_Voronoi_volume_A3": 13.3, "largest_move_of_the_host_A": 0.12, "guest_Bader_charge_e": -1.19, "guest_Hirshfeld_moment_muB": 0.0}, "PBEsol": {"guest_Hirshfeld_moment_muB": 0.0}, "RPBE": {"guest_Hirshfeld_moment_muB": 0.0}}], "at_the_interface": [{"form": "in place of Ni, 0.6 Å from the plane", "such_places_per_nm2": 0.86, "r²SCAN": {"site_without_the_guest": {"neighbours": "6 Al at a mean 2.50 Å, 1 Si at a mean 2.42 Å, 4 Ni at a mean 2.93 Å and 3 C at a mean 3.54 Å", "Voronoi_volume_A3": 13.3}, "guest_off_that_site_A": 0.99, "guest_to_neighbours_A": {"Si": [2.15], "Al": [2.26, 2.79, 2.81], "Ni": [2.39], "C": [2.91, 3.04, 3.2]}, "guest_Voronoi_volume_A3": 16.2, "largest_move_of_the_host_A": 0.43, "guest_Bader_charge_e": -1.03, "guest_Hirshfeld_moment_muB": 0.0, "segregation_energy_eV": -2.76}, "PBEsol": {"guest_Hirshfeld_moment_muB": 0.0}, "RPBE": {"guest_Hirshfeld_moment_muB": 0.0}}, {"form": "in place of Ni, 0.6 Å from the plane", "such_places_per_nm2": 0.86, "r²SCAN": {"site_without_the_guest": {"neighbours": "6 Al at a mean 2.48 Å, 1 Si at a mean 2.39 Å and 4 Ni at a mean 2.85 Å", "Voronoi_volume_A3": 12.9}, "guest_off_that_site_A": 0.96, "guest_to_neighbours_A": {"Si": [2.13], "Ni": [2.33], "Al": [2.36, 2.59, 2.82]}, "guest_Voronoi_volume_A3": 16.0, "largest_move_of_the_host_A": 0.48, "guest_Bader_charge_e": -1.04, "guest_Hirshfeld_moment_muB": 0.0, "segregation_energy_eV": -2.54}}, {"form": "in place of Ni, 0.6 Å from the plane", "such_places_per_nm2": 0.86, "r²SCAN": {"site_without_the_guest": {"neighbours": "1 Si at a mean 2.35 Å, 6 Al at a mean 2.47 Å and 4 Ni at a mean 2.89 Å", "Voronoi_volume_A3": 12.8}, "guest_off_that_site_A": 0.73, "guest_to_neighbours_A": {"Si": [2.12], "Al": [2.33, 2.73, 2.88, 2.91], "Ni": [2.87, 3.22, 3.4, 3.58]}, "guest_Voronoi_volume_A3": 16.3, "largest_move_of_the_host_A": 0.44, "guest_Bader_charge_e": -1.03, "guest_Hirshfeld_moment_muB": 0.0, "segregation_energy_eV": -2.46}}, {"form": "in place of Ni, 0.6 Å from the plane", "such_places_per_nm2": 0.86, "r²SCAN": {"site_without_the_guest": {"neighbours": "1 Si at a mean 2.33 Å, 6 Al at a mean 2.47 Å and 4 Ni at a mean 2.85 Å", "Voronoi_volume_A3": 12.5}, "guest_off_that_site_A": 0.84, "guest_to_neighbours_A": {"Si": [2.14], "Ni": [2.36], "Al": [2.54, 2.63, 2.81, 3.13, 3.14]}, "guest_Voronoi_volume_A3": 16.3, "largest_move_of_the_host_A": 0.45, "guest_Bader_charge_e": -1.01, "guest_Hirshfeld_moment_muB": 0.0, "segregation_energy_eV": -2.32}}, {"form": "in place of Ni, 0.5 Å from the plane", "such_places_per_nm2": 0.86, "r²SCAN": {"site_without_the_guest": {"neighbours": "6 Al at a mean 2.50 Å, 1 Si at a mean 2.40 Å and 4 Ni at a mean 2.91 Å", "Voronoi_volume_A3": 13.1}, "guest_off_that_site_A": 0.77, "guest_to_neighbours_A": {"Si": [2.13], "Al": [2.31, 2.38]}, "guest_Voronoi_volume_A3": 15.9, "largest_move_of_the_host_A": 0.42, "guest_Bader_charge_e": -1.08, "guest_Hirshfeld_moment_muB": 0.0, "segregation_energy_eV": -2.31}}, {"form": "in place of Ni, 0.6 Å from the plane (the roomiest site)", "such_places_per_nm2": 0.86, "r²SCAN": {"site_without_the_guest": {"neighbours": "6 Al at a mean 2.53 Å, 2 Si at a mean 2.69 Å, 4 Ni at a mean 2.96 Å and 1 C at a mean 2.94 Å", "Voronoi_volume_A3": 13.4}, "guest_off_that_site_A": 1.05, "guest_to_neighbours_A": {"Si": [2.16], "Al": [2.21], "Ni": [2.47], "C": [2.82, 3.07, 3.28]}, "guest_Voronoi_volume_A3": 16.0, "largest_move_of_the_host_A": 0.57, "guest_Bader_charge_e": -1.03, "guest_Hirshfeld_moment_muB": 0.0, "segregation_energy_eV": -2.23}}, {"form": "in place of Ni, 2.6 Å from the plane (the tightest site)", "such_places_per_nm2": 0.86, "r²SCAN": {"site_without_the_guest": {"neighbours": "8 Al at a mean 2.47 Å and 6 Ni at a mean 2.88 Å", "Voronoi_volume_A3": 11.6}, "guest_off_that_site_A": 0.92, "guest_to_neighbours_A": {"Al": [2.19, 2.28, 2.7, 2.7], "Ni": [2.36, 2.81]}, "guest_Voronoi_volume_A3": 14.4, "largest_move_of_the_host_A": 1.14, "guest_Bader_charge_e": -1.16, "guest_Hirshfeld_moment_muB": 0.0, "segregation_energy_eV": -0.21}}], "lowest_form": {"segregation_energy_eV": {"r²SCAN": -2.76, "PBEsol": -2.24, "RPBE": -2.36}, "agreement": "The methods agree on the sign. In r²SCAN, PBEsol and RPBE the interface binds the guest. They span 0.52 eV, or 19% of the largest."}, "cohesion": {"method": "The cell is parted between its two materials by 13 Å of vacuum, with a dipole correction, and relaxed. The change in the work of separation is the guest's energy on the faces less that in its lowest form at the interface (Rice and Wang's measure), so a positive one strengthens it and a negative one embrittles it. This is ideal brittle parting, with no plasticity, and it matters only as far as the guest gathers there. r²SCAN relaxed 4 of the potential's forms on the faces. The two materials stay joined at the cell's second interface.", "lab_check": "This sort missed its lab check, of the sign of a guest's effect on adhesion. With the guest in the lowest form that counted on either face, r²SCAN (in some cases r²SCAN+rVV10) had the right sign in 12 of 13 cases where it lowers a measured adhesion, and in 6 of 11 where it raises one (3 of 11 before we found values on oxides' faces unsound, and stopped counting them). With the guest kept on the wire's face those were 9 of 13 and 9 of 11. Most of the measurements are loose, and a bare face can be far more reactive than a real one.", "doubts": ["Some of these results are doubtful; see the notes after them."], "with_the_guest_on_the_face_of_the_wire": {"form": "1.6 Å beyond the outermost plane of the face of NiAl, with one Ni site left empty 2.5 Å away", "r²SCAN": {"site_without_the_guest": {"neighbours": "6 Al at a mean 2.46 Å and 4 Ni at a mean 2.84 Å"}, "guest_off_that_site_A": 2.52, "guest_to_neighbours_A": {"Al": [2.25], "Ni": [2.36]}, "largest_move_of_the_host_A": 0.16, "guest_Bader_charge_e": -0.78, "guest_Hirshfeld_moment_muB": 0.0, "change_in_work_function_eV": 0.01, "segregation_energy_eV": -5.04}, "PBEsol": {"guest_Hirshfeld_moment_muB": 0.0}, "RPBE": {"guest_Hirshfeld_moment_muB": 0.0}, "change_in_work_of_separation_eV_per_guest": {"r²SCAN": -2.28, "PBEsol": -2.12, "RPBE": -2.11}, "at_this_coverage": {"r²SCAN": {"J_m2": -0.32, "percent_of_the_clean_work": -10.4}}, "agreement": "The methods agree on the sign. In r²SCAN, PBEsol and RPBE it lowers the work of this parting, which isn't the easiest. They span 0.17 eV, or 7% of the largest."}, "with_the_guest_on_the_face_of_the_other_material": {"form": "2.0 Å beyond the outermost plane of the face of SiC, with one Ni site left empty on the other face", "r²SCAN": {"site_without_the_guest": {"neighbours": "6 Al at a mean 2.46 Å and 4 Ni at a mean 2.84 Å"}, "guest_to_neighbours_A": {"Si": [2.07]}, "largest_move_of_the_host_A": 0.12, "guest_Bader_charge_e": -0.8, "guest_Hirshfeld_moment_muB": 0.09, "change_in_work_function_eV": 0.06, "segregation_energy_eV": -5.97}, "PBEsol": {"guest_Hirshfeld_moment_muB": 0.09}, "RPBE": {"guest_Hirshfeld_moment_muB": 0.08}, "change_in_work_of_separation_eV_per_guest": {"r²SCAN": -3.2, "PBEsol": -3.08, "RPBE": -3.07}, "at_this_coverage": {"r²SCAN": {"J_m2": -0.44, "percent_of_the_clean_work": -14.5}}, "agreement": "The methods agree on the sign. In r²SCAN, PBEsol and RPBE it lowers the work of separation of the interface. They span 0.13 eV, or 4% of the largest."}, "notes_on_the_results": {"doubts": ["In r²SCAN, PBEsol and RPBE, on the faces, the cell without the guest is magnetic, and the guest can change its moments."]}}, "structure": {"about": "The lowest form at the interface, relaxed in r²SCAN, in Å, from the guest outwards. The interface is normal to z.", "cell": [[0.0, 8.099, 0.0], [-14.318, 0.0, 0.0], [-0.861, 0.556, 22.527]], "atoms": "Cl 0.00 0.00 0.00; Si 0.12 -0.34 2.12; Al -0.63 -2.03 -0.76; Ni -2.28 0.33 -0.64; Al -0.60 0.33 -2.71; Al -0.62 2.67 -0.61; C 0.47 1.40 2.51; C -1.59 -0.95 2.40; Al 2.51 -1.78 -0.69; C 1.50 -1.52 2.38; Si -0.90 2.55 1.82; Ni 0.91 -1.76 -2.70; Si -2.94 0.23 1.66; Al 2.36 2.36 -0.62; Si 2.16 1.97 1.81; Al 2.33 0.29 -2.55; Ni 0.86 2.38 -2.60; Si 3.20 -0.88 1.71; Ni -2.05 -1.66 -2.67; Si -1.91 -2.74 1.73; Ni 1.08 -3.62 -0.68; Si 1.12 -3.28 1.67; Ni 3.87 0.20 -0.49; Al -3.57 -1.65 -0.71; Ni -2.01 2.32 -2.56; C -2.62 1.97 2.37; Ni -2.27 -3.59 -0.52; Al -3.54 2.39 -0.69; C 3.52 0.81 2.44; Al -3.50 0.33 -2.70; C -0.54 -3.82 2.44; Si 0.48 1.41 4.37; Al -0.60 -3.74 -2.69; Si -1.60 -0.93 4.31; Ni 0.90 0.27 -4.60; Si 1.51 -1.51 4.31; Al -0.59 -1.72 -4.66; Ni 3.85 -1.76 -2.70; Ni -5.00 0.38 -0.64; C 2.50 3.72 2.40; Ni 3.78 2.28 -2.62; Ni -2.04 0.31 -4.71; C -1.24 0.82 4.93; C -4.63 -0.39 2.32; Al 2.39 -3.77 -2.67; Al -0.58 2.33 -4.65; C 1.84 0.23 4.95; C -0.20 -2.06 4.92; Si -2.61 1.97 4.27; Si -3.99 3.17 1.73; C -3.61 -3.24 2.44; Al 2.35 -1.72 -4.66; Ni 3.93 -3.79 -0.70; C 4.54 -2.09 2.34; Al 5.30 -1.78 -0.70; Si 3.54 0.81 4.32; Si 5.20 1.36 1.79; Al 2.31 2.31 -4.64; Si -4.98 -2.17 1.73; Al -3.49 -3.72 -2.63; Al 5.25 2.27 -0.69; Si -0.54 -3.81 4.30; Al 5.24 0.27 -2.59; Ni -4.92 -1.65 -2.74; Si 4.16 -3.83 1.62; C 0.83 3.15 4.94; Ni 3.76 0.29 -4.61; Ni 0.88 -3.74 -4.63; Ni -4.91 2.31 -2.72; C -3.28 -1.50 4.91; Al -3.47 -1.71 -4.72; Ni -4.93 -3.67 -0.37; Si 2.52 3.71 4.27; Si -5.96 0.79 1.68; Al -3.42 2.34 -4.68; C 2.87 -2.65 4.90; Si -4.64 -0.36 4.24; Ni -2.04 -3.72 -4.65; Si -3.61 -3.24 4.30; C -2.24 3.71 4.91; Si 4.56 -2.08 4.25; Ni 6.57 0.23 0.16; Al -6.33 -1.70 -0.70; C -4.31 1.39 4.86; C -5.69 2.55 2.33; Al -0.54 0.31 -6.66; Si 6.26 -1.52 1.79; C 3.88 2.56 4.89; Al -6.34 2.30 -0.70; C 5.55 3.13 2.33; Ni -4.89 0.33 -4.73; Ni 0.87 -1.73 -6.59; Al -6.34 0.30 -2.66; C 4.91 -0.35 4.89; Si -1.23 0.82 6.82; Al 5.24 -3.78 -2.70; C 6.62 0.23 2.36; Al 2.30 0.33 -6.65; Ni 3.77 -3.75 -4.68; Si 1.85 0.24 6.84; Si -0.20 -2.06 6.81; Ni 0.87 2.35 -6.67; Ni -2.02 -1.70 -6.70; Al 5.21 -1.72 -4.74; Al 5.16 2.31 -4.71; Ni -1.99 2.32 -6.70; Ni 6.65 -1.80 -2.78; C 0.14 -0.33 7.48; Si -5.68 2.55 4.23; Si 0.83 3.14 6.81; Ni 6.63 2.35 -2.77; Al -3.44 0.30 -6.74; C -6.70 -2.67 2.38; Al -0.58 -3.75 -6.66; Si 5.57 3.13 4.23; Si -3.28 -1.49 6.79; Ni -4.87 -3.76 -4.69; Al -6.24 -3.75 -2.65; Ni 6.70 -3.84 -0.64; Si 2.88 -2.64 6.79; Ni 3.74 -1.72 -6.69; Si 6.61 0.24 4.27; C -0.87 2.56 7.43; Al 2.30 -3.74 -6.65; C -2.94 0.25 7.42; C 2.20 1.99 7.42; Ni 3.72 2.36 -6.71; C -6.34 -0.92 4.86; Si -2.25 3.71 6.80; Al -6.28 -1.72 -4.79; Ni 6.60 0.32 -4.67; C -1.89 -2.64 7.42; Si -4.30 1.40 6.76; C 3.22 -0.92 7.44; C 1.17 -3.21 7.41; Si -7.08 3.72 1.64; C -5.32 -3.82 4.88; Al -6.28 2.33 -4.75; Si 3.90 2.56 6.78; C 5.93 -3.23 4.87; Si -6.69 -2.67 4.26; Si 4.91 -0.34 6.79; Al -3.42 -3.74 -6.73; Al 5.15 0.32 -6.71; Ni -4.86 -1.69 -6.82; Ni -4.85 2.32 -6.73; C 6.95 1.98 4.85; Ni 0.84 0.31 -8.72; Al -0.54 -1.73 -8.60; C -3.94 3.13 7.39; Ni -1.96 0.25 -8.72; Ni 6.63 -3.76 -4.72; Al -0.53 2.31 -8.70; Al 2.27 -1.67 -8.59; C -4.98 -2.05 7.39; C 5.27 1.41 7.36; Al -6.32 0.31 -6.76; Al 5.18 -3.72 -6.72; Al 2.26 2.37 -8.70; Si -6.34 -0.91 6.76; C 4.24 -3.79 7.40; Si 0.15 -0.34 9.39; Si -5.31 -3.81 6.77; Ni 0.88 -3.72 -8.67; Ni 3.66 0.37 -8.75; C -6.00 0.83 7.36; Si 5.94 -3.23 6.76; Al -3.39 -1.75 -8.79; Al -3.40 2.30 -8.72; Ni 6.60 -1.72 -6.82; Si -0.88 2.57 9.31; Ni 6.59 2.35 -6.72; Ni -1.93 -3.78 -8.76; Si -2.95 0.25 9.30; Si 2.23 2.02 9.31; C 6.28 -1.49 7.39; Si -1.93 -2.62 9.31; Si 1.18 -3.22 9.27; Al -6.26 -3.73 -6.77; Si 3.24 -0.91 9.36; Ni -4.88 0.30 -8.77; C 0.51 1.44 9.96; Ni 3.71 -3.67 -8.67; C -1.59 -0.88 10.00; Si -7.36 1.99 6.75; C 1.53 -1.50 10.04; Al 5.12 -1.65 -8.76; Al 5.12 2.39 -8.71; C -2.57 1.98 9.94; C 3.60 0.85 9.84; Si -3.95 3.13 9.30; C -0.53 -3.79 9.95; Ni 0.88 -1.71 -10.51; Si -4.97 -2.05 9.28; Ni -4.80 -3.75 -8.83; Si 5.28 1.43 9.25; C -7.01 3.72 7.37; Al -0.56 0.28 -10.83; Ni -1.72 -1.77 -10.62; Si 4.27 -3.82 9.28; C 2.55 3.75 9.93; Al 2.21 0.39 -10.71; C -3.62 -3.21 9.82; Ni 6.52 0.35 -8.81; C -4.66 -0.30 9.94; Al -6.29 -1.70 -8.86; Ni -1.94 2.14 -10.63; Al -6.30 2.35 -8.74; Si -6.00 0.84 9.25; Ni 0.87 2.34 -10.81; C 4.62 -2.07 9.97; Ni 3.48 -1.65 -10.59; Al -3.44 0.23 -10.77; Si 6.31 -1.49 9.29; Al -0.46 -3.83 -10.68; Al 2.30 -3.67 -10.68; Ni 3.66 2.55 -10.64; Ni 6.61 -3.71 -8.76; C -5.64 2.56 9.87; C 5.63 3.15 9.87; Al 5.00 0.44 -10.75; Ni -4.82 2.23 -10.64; Al -3.28 -3.85 -10.77; C 6.62 0.26 9.89; Ni -4.70 -1.80 -10.82; Si -7.00 3.70 9.27; C -6.66 -2.63 9.88; Al 5.14 -3.60 -10.70; Al -6.40 0.38 -10.77; Ni 6.45 -1.61 -10.80; Ni 6.52 2.46 -10.64; Al -6.25 -3.75 -10.76"}, "run_times": ["relaxations with the learned potential PET-MAD, which propose the guest's sites, 3 runs (128 to 232 atoms): 102 to 709 s each on 16 vCPUs (AMD EPYC).", "r²SCAN relaxation, 17 runs (128 to 232 atoms): 86 to 636 s each on 8 vCPUs (AMD EPYC).", "r²SCAN single point, with a search for lower electronic states, in the DFT code, 7 runs (128 to 232 atoms): 30 to 196 s each on one H200.", "r²SCAN single point, with a search for lower electronic states, in the DFT code (128 atoms): 33 s on one H100.", "PBEsol stresses of the perfect crystal, for its lattice, in the DFT code (2 atoms): 5 s on 16 vCPUs (AMD EPYC).", "PBEsol single point, with a search for lower electronic states, in the DFT code (128 atoms): 26 s on one H100.", "PBEsol single point, with a search for lower electronic states, in the DFT code, 6 runs (128 to 232 atoms): 18 to 31 s each on one H200.", "RPBE stresses of the perfect crystal, for its lattice, in the DFT code (2 atoms): 7 s on 16 vCPUs (AMD EPYC).", "RPBE single point, with a search for lower electronic states, in the DFT code, 7 runs (128 to 232 atoms): 18 to 26 s each on one H200.", "r²SCAN single point, with a search for lower electronic states, in the DFT code, 8 runs (232 atoms): 592 to 1,030 s each on 16 vCPUs (AMD EPYC, Intel Xeon).", "r²SCAN relaxation, 9 runs (232 atoms): 15 to 28 s each on one H200."]}